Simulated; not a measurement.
{"formula": "CoIr", "space_group": "P-6m2", "property": "magnetocrystalline anisotropy and orbital moments", "method": {"name": "r²SCAN with spin–orbit coupling, in the projected form, by second variation, summed by tetrahedra", "program": "dft", "known_error": "On 20 ferromagnetic metals in our tests, given their measured structures and orders, it had the measured easy direction for 16 and the anisotropy constant within a factor of two for 10, but another order can reverse its sign. r²SCAN has no unique form for spins that can tilt. On 60 random magnets with small cells, in the DFT code but with smearing, older PAW data and coarser k-meshes, the spin–orbit part in its multicollinear form, which we trust less, differed from the projected form's by a median of 21%, and had the other sign for 6. In the projected form, second variation came within 10% of self-consistent runs for 56 of the 58 of those that had both."}, "notes": ["The anisotropy field is 2K/M, the magnetic hardness is √(K/μ₀M²), and the bound on the energy product is for a coercivity as large as that field.", "With so heavy an element, second variation can be a third off a self-consistent result.", "The anisotropy is for 0 K, and includes the dipolar energy. We haven't tested the orbital moments against measurements.", "The remaining notes are on the crystal's structure and ground state.", "r²SCAN puts the magnetic metals Cr, Fe and Co too low in energy beside many of their compounds, so one that has been made can seem unstable, most of all where that element is among its competing phases.", "r²SCAN can give a metal moments that are too large, or that the real one lacks, and can choose the wrong order."], "structure": {"cell": {"a": 2.668, "c": 4.183}, "sites": [["Co", "1a", 0, 0, 0], ["Ir", "1d", "1/3", "2/3", 0.5]], "relaxed_in": "r²SCAN", "starting_structure": "a calculated one from the Materials Project"}, "values": {"anisotropy_constant_MJ_per_m3": 25.1, "anisotropy_energy_meV_per_magnetic_atom": 4.0, "easy_axis": "c", "direction_is_clear_of_the_k_point_error": true, "anisotropy_field_T": 55, "magnetic_hardness_parameter": 4.89, "bound_on_the_energy_product_kJ_per_m3": 262, "spin_magnetisation_T": 1.15, "orbital_moments_μB": {"spins along c": {"Co": 0.123, "Ir": 0.011}, "spins along a": {"Co": 0.104, "Ir": 0.08}}}, "ground_state": {"method": "r²SCAN", "program": "dft", "energy_above_hull_meV_per_atom": 11, "magnetic_order": "ferromagnetic"}, "notes_on_the_results": {"notes": ["Spin–orbit coupling is added to the collinear state by second variation. In r²SCAN the spin moments within atomic spheres are Co 2.15, Ir 0.53 μB. The magnetic atoms are taken to be those of Co.", "The easy axis is c. Spins at right angles to it, along a, cost 4.04 meV per magnetic atom more, so K = 25.09 MJ/m³, to within about 0.77 from the k-points and how they are summed.", "In meV per magnetic atom, the energy along a less that along c is made of +4.31 from spin–orbit coupling in second variation with smearing, −0.25 from removing the smearing and −0.02 from the dipolar fields between the atoms (without a sample's shape). Half the change in each element's spin–orbit energy is Co −0.79, Ir +5.45. That splits what two elements cause together equally between them, and would add up to the first part if second order were exact.", "Orbital moments are means over a site's atoms, projected on orthogonalised (Löwdin) atomic orbitals, in second variation, and positive where parallel to the atom's spin.", "The dipolar part is summed over the spin density of the run without spin–orbit coupling. It leaves out each atom's field on itself, taking an atom to be all the points that lie nearest to it.", "In its projected form, r²SCAN sees the spin density only along the direction that is being tested, so a tilt of the spins away from that direction has no exchange field.", "The finest k-mesh has 14,112 points. The directions' energies are summed on it by tetrahedra, which have no smearing but converge more slowly with the k-mesh. The density, the spin and orbital moments and the elements' shares have a Gaussian smearing of 0.1 eV. The PAW data and the cutoff, of 627 eV, are the defaults of the DFT code."]}, "run_times": {"this_property": ["r²SCAN single point (2 atoms, 1,764 k-points, spin-polarised): 10 s on 4 vCPUs (Intel Xeon).", "NumPy and SciPy, dipolar sum over the spin density: 1 s on 4 vCPUs (Intel Xeon).", "r²SCAN single point with force-theorem magnetic anisotropy, continued from the converged state (2 atoms, 1,764 k-points, 14,112-point k-mesh for the non-self-consistent bands, spin-polarised): 70 s on 4 vCPUs (Intel Xeon).", "Together these used 5.4 vCPU-minutes."]}}